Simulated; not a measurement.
{"material": "amorphous Hf₅₈Al₄₂ oxide", "family": "amorphous high-κ oxides", "design": {"base": "Hf", "second": "Al", "second_percent": 42, "third": null, "third_percent": 0, "fourth": null, "fourth_percent": 0, "nitrogen": 0}, "nominal_atomic_percent": {"Al": 15.05, "Hf": 20.79, "O": 64.16}, "method": "One cell of this glass, which learned potentials quenched from the melt and DFT then relaxed. One cell's values scatter about the glass's. Springs kept the hot anions from pairing. So fast a quench leaves more disorder than a real glass has, and the composition may really crystallise or unmix. VASP then calculated the cells in r²SCAN+rVV10 at one k-point, without spin. A cell counts as relaxed if no force is over 0.15 eV/Å. A learned potential proposes how the ions follow a strain or a field, and directions in which it slides are pinned. That can leave one cell's modulus a fifth too high. The moduli are Voigt's averages, an upper bound. Neighbours are counted within 1.32 times the cation's usual distance to its three nearest anions, and their means are over the cations. The mean bond length averages each kind of bond's median. The formation energy is from the elements' crystals and molecules, whose runs had their own cutoff and k-meshes, with no correction. The electrons' responses are plain r²SCAN's. The spectrum is of independent electrons on a finer mesh, with the empty bands raised by HSE06's shift. Tauc's line is fitted where α is 30,000 to 200,000 per cm, and no gap is given where it ends well below the cells' lowest transitions. The index is at 633 nm, from ε∞ in a finite field, with that spectrum's dispersion.", "check_against_measurements": {"summary": "Against measurements on dense films and bulk glasses of oxides and oxynitrides, this method's mean error, and its root-mean-square error in a change, were: density 1% low and 5% (45 cases); Young's modulus 18% low and 21% (29 cases); index 1% high and 3% (34 cases); dielectric constant κ 3% low and 37% (76 cases); Tauc gap 13% low and 23% (31 cases, and 1 with no value). Over amorphous materials of all sorts, they were 1% high and 2% for 50 bond lengths, and 1% high and 13% for 53 coordination numbers. No formation energy or thermal conductivity was compared.", "properties": {"density": {"bar": "met", "least_change_taken_as_resolved": "12%"}, "Young's modulus": {"bar": "missed, with an error in a change of 21% (23% among films), against a bar of 11% and 64% for predicting no change", "least_change_taken_as_resolved": "26%"}, "refractive index": {"bar": "missed, with an error in a change of 4.1% among films, against a bar of 3.5% and 19% for predicting no change", "least_change_taken_as_resolved": "7%"}, "dielectric constant κ": {"bar": "missed, with an error in a change of 37% (45% among films), against a bar of 15% and 90% for predicting no change", "least_change_taken_as_resolved": "57%"}, "Tauc gap": {"bar": "missed, with an error in a change of 23%, against a bar of 9% and 39% for predicting no change", "least_change_taken_as_resolved": "26%"}, "mean bond length": {"bar": "missed, with an error in a change of 2.7% among films, against a bar of 2% and 22% for predicting no change", "least_change_taken_as_resolved": "4%"}, "mean coordination number": {"bar": "missed, with an error in a change of 13% (15% among films), against a bar of 10% and 69% for predicting no change", "least_change_taken_as_resolved": "17%"}}}, "atoms_in_the_cell": {"Al": 14, "Hf": 21, "O": 63}, "density_g_per_cm3": 7.965, "youngs_modulus_gpa": 152.431, "mean_coordination": 6.2, "mean_bond_length_angstrom": 2.052, "formation_energy_ev_per_atom": -3.543, "static_dielectric_constant": 17.875, "refractive_index": 2.012, "tauc_gap_ev": 5.557, "bulk_modulus_gpa": 149.418, "shear_modulus_gpa": 57.306, "electronic_dielectric_constant": 3.948, "hse06_gap_between_levels_at_gamma_ev": 5.494, "failures": [], "structure_from_the_learned_potential": {"cubic_cell_side_angstrom": 10.243, "positions_angstrom": {"Al": [[6.931, 7.484, 9.447], [8.991, 1.668, 2.611], [1.605, 1.261, 3.208], [1.758, 7.953, 7.525], [3.184, 4.395, 10.117], [6.72, 9.942, 7.627], [0.637, 5.056, 9.191], [4.268, 6.908, 10.093], [0.853, 7.093, 2.4], [2.015, 6.212, 4.77], [3.683, 5.37, 2.754], [0.011, 5.212, 6.694], [1.381, 7.561, 10.19], [9.984, 10.023, 7.989]], "Hf": [[8.328, 5.111, 4.251], [6.945, 0.535, 0.847], [8.211, 2.141, 5.63], [7.819, 4.444, 1.095], [0.994, 2.602, 5.64], [3.968, 9.622, 9.081], [3.85, 1.945, 1.143], [0.745, 3.962, 1.985], [8.176, 7.929, 1.962], [8.887, 2.582, 9.009], [6.549, 9.876, 4.34], [3.695, 0.668, 5.948], [3.397, 4.798, 6.753], [5.259, 7.121, 4.969], [6.5, 5.224, 7.572], [5.744, 2.389, 8.627], [8.351, 7.782, 6.381], [0.327, 9.464, 4.675], [3.917, 8.957, 2.428], [5.764, 2.936, 3.536], [0.615, 10.131, 0.759]], "O": [[7.287, 1.038, 8.975], [8.387, 9.252, 7.799], [4.581, 8.461, 0.576], [6.994, 3.643, 4.991], [5.04, 1.432, 4.696], [0.969, 9.881, 2.817], [2.216, 8.045, 1.503], [10.123, 8.111, 1.152], [10.16, 3.945, 7.974], [4.951, 0.753, 7.594], [0.364, 8.856, 6.637], [9.951, 0.882, 9.462], [3.808, 5.629, 0.932], [8.642, 9.076, 4.679], [0.799, 8.904, 9.133], [6.449, 8.539, 6.062], [4.405, 3.23, 9.817], [1.184, 7.676, 4.092], [8.206, 2.186, 0.908], [1.81, 5.555, 2.979], [5.831, 2.161, 1.7], [2.559, 0.371, 0.151], [9.379, 6.276, 2.772], [7.442, 1.499, 3.668], [2.896, 7.553, 9.103], [7.586, 3.097, 7.416], [5.052, 3.749, 7.314], [2.214, 3.282, 0.806], [1.503, 4.727, 5.806], [0.502, 6.438, 8.023], [7.378, 8.807, 0.317], [2.541, 6.92, 6.305], [0.449, 1.779, 1.806], [1.848, 0.675, 5.027], [2.444, 4.766, 8.599], [6.807, 7.774, 3.524], [7.706, 6.416, 0.63], [9.868, 1.42, 6.967], [1.541, 2.986, 3.706], [5.056, 0.818, 10.097], [9.828, 1.377, 4.338], [4.073, 3.627, 2.665], [2.863, 2.559, 6.443], [2.889, 9.5, 7.331], [9.499, 3.856, 5.486], [1.126, 5.872, 0.467], [5.787, 8.758, 8.585], [3.776, 5.369, 4.686], [3.248, 0.769, 2.675], [8.668, 10.151, 1.97], [7.06, 6.087, 5.618], [7.845, 6.681, 8.078], [4.477, 9.13, 4.633], [5.792, 9.891, 2.396], [4.244, 7.072, 3.107], [6.752, 4.768, 2.774], [4.907, 6.199, 6.813], [7.083, 0.643, 6.148], [9.732, 4.085, 0.159], [5.627, 6.208, 9.262], [9.531, 6.343, 5.554], [9.1, 3.634, 2.783], [7.063, 3.886, 9.549]]}}, "structure_relaxed_by_dft": {"cubic_cell_side_angstrom": 10.229, "positions_angstrom": {"Al": [[6.929, 7.466, 9.448], [8.974, 1.672, 2.606], [1.605, 1.27, 3.205], [1.767, 7.942, 7.505], [3.185, 4.383, 10.1], [6.706, 9.919, 7.611], [0.633, 5.04, 9.178], [4.26, 6.899, 10.081], [0.854, 7.077, 2.384], [2.01, 6.211, 4.755], [3.686, 5.36, 2.754], [0.016, 5.213, 6.681], [1.37, 7.544, 10.16], [9.976, 10.013, 7.98]], "Hf": [[8.306, 5.108, 4.251], [6.939, 0.527, 0.839], [8.201, 2.139, 5.615], [7.789, 4.422, 1.094], [0.993, 2.612, 5.637], [3.973, 9.604, 9.074], [3.85, 1.944, 1.134], [0.74, 3.964, 1.978], [8.164, 7.912, 1.97], [8.876, 2.574, 8.996], [6.534, 9.87, 4.338], [3.681, 0.663, 5.944], [3.403, 4.791, 6.737], [5.237, 7.119, 4.973], [6.5, 5.217, 7.564], [5.739, 2.384, 8.602], [8.34, 7.777, 6.368], [0.319, 9.464, 4.663], [3.897, 8.957, 2.427], [5.745, 2.931, 3.539], [0.621, 10.113, 0.763]], "O": [[7.282, 1.029, 8.96], [8.382, 9.24, 7.786], [4.577, 8.449, 0.578], [6.979, 3.645, 4.989], [5.046, 1.416, 4.7], [0.987, 9.869, 2.809], [2.206, 8.045, 1.476], [10.099, 8.096, 1.154], [10.153, 3.935, 7.951], [4.949, 0.73, 7.579], [0.364, 8.84, 6.619], [9.94, 0.886, 9.451], [3.783, 5.626, 0.934], [8.617, 9.066, 4.662], [0.794, 8.896, 9.119], [6.431, 8.54, 6.062], [4.407, 3.226, 9.805], [1.174, 7.67, 4.076], [8.194, 2.184, 0.906], [1.815, 5.548, 2.975], [5.831, 2.142, 1.711], [2.571, 0.376, 0.153], [9.371, 6.248, 2.762], [7.433, 1.509, 3.671], [2.895, 7.544, 9.081], [7.574, 3.093, 7.405], [5.049, 3.745, 7.301], [2.205, 3.278, 0.797], [1.506, 4.727, 5.79], [0.517, 6.432, 8.01], [7.383, 8.789, 0.321], [2.558, 6.916, 6.279], [0.446, 1.778, 1.804], [1.841, 0.681, 5.018], [2.44, 4.757, 8.587], [6.792, 7.74, 3.532], [7.69, 6.398, 0.64], [9.856, 1.415, 6.957], [1.534, 2.994, 3.698], [5.058, 0.82, 10.08], [9.815, 1.373, 4.327], [4.061, 3.617, 2.646], [2.866, 2.561, 6.43], [2.871, 9.492, 7.324], [9.483, 3.856, 5.48], [1.106, 5.861, 0.475], [5.787, 8.733, 8.583], [3.796, 5.339, 4.677], [3.249, 0.785, 2.679], [8.649, 10.138, 1.982], [7.053, 6.087, 5.628], [7.842, 6.674, 8.075], [4.456, 9.122, 4.628], [5.78, 9.865, 2.397], [4.219, 7.07, 3.11], [6.726, 4.757, 2.771], [4.905, 6.194, 6.818], [7.084, 0.645, 6.149], [9.712, 4.077, 0.149], [5.621, 6.19, 9.261], [9.524, 6.339, 5.539], [9.078, 3.625, 2.779], [7.045, 3.866, 9.531]]}}, "run_times": ["melt and quench on the learned potential PET-MAD-S 1.6 (with VASP's single points, to correct its pressure), 4 runs (98 to 103 atoms): 2,919 to 6,478 s each on 4 vCPUs (AMD EPYC, Intel Xeon).", "r²SCAN+rVV10 relaxation in VASP, 6 runs (98 to 103 atoms): 214 to 1,431 s each on 16 vCPUs (AMD EPYC, Intel Xeon).", "r²SCAN response to a field in VASP, 4 runs (98 to 103 atoms): 679 to 1,940 s each on 16 vCPUs (AMD EPYC).", "r²SCAN+rVV10 force constants in VASP, 4 runs (98 to 103 atoms): 515 to 835 s each on 16 vCPUs (AMD EPYC, Intel Xeon).", "r²SCAN+rVV10 elastic constants in VASP, 6 runs (98 to 103 atoms): 656 to 1,142 s each on 16 vCPUs (AMD EPYC, Intel Xeon).", "HSE06 levels in VASP, 4 runs (98 to 103 atoms): 139 to 243 s each on 16 vCPUs (AMD EPYC, Intel Xeon).", "r²SCAN optical spectrum in VASP, 4 runs (98 to 103 atoms): 424 to 606 s each on 16 vCPUs (AMD EPYC, Intel Xeon).", "melt and quench on the learned potential PET-MAD-S 1.6, 2 runs (103 atoms): 4,311 to 4,903 s each on 4 vCPUs (Intel Xeon)."]}